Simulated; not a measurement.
{"step": "CH3CHNCH3* → CH3CNCH3* + H*", "face": "θ-CuAl₂(001)", "about": "Part of a network of reactions for the thermal atomic layer deposition of CuAl2 on itself. The slab was cut from the crystal at rev-vdW-DF2's lattice (a = 6.044, c = 4.870 Å), and is 7.1 Å thick, with its lowest 55% of atoms held and Al outermost. In rev-vdW-DF2 it had the lowest surface energy of 29 endings of 9 low-index faces that aren't polar, each in its smallest cell, at chemical potentials midway between those of the film's equilibria with its two neighbouring solids. In rev-vdW-DF2's tests of this slab with Cl, CO and an adatom, a finer k-mesh than the energies' moved an energy of adsorption by up to 0.07 eV (5.8%), a wider cell (where the site was the same) by 0.02 eV (1.8%), and more held layers by 0.10 eV (8.0%), where the percentages are of those energies' mean size. The film is taken to be this form of the crystal, though it may grow in another, or be amorphous.", "method": "Plane-wave PAW DFT in our DFT code. rev-vdW-DF2 made the structures and vibrations, from starts that learned potentials proposed, and r²SCAN+rVV10, optB88-vdW and RPBE are single points on those structures. optB88-vdW is close kin to rev-vdW-DF2, so their agreement shows little, and RPBE has no dispersion, so it binds large fragments too weakly. A star marks what is adsorbed. Each fragment is alone in its cell on a clean face, where a film that grows is crowded and rough. Energies are electronic, with no zero-point energy unless they say so. The slab is Al64Cu24, with its lowest 48 atoms held, in a cell of 1.46 nm² by 25 Å, with a dipole correction. Its k-mesh is 3×3 for structures and 3×3 for energies, which are extrapolated from a Gaussian smearing of 0.2 eV. Each energy had a search for lower electronic states. rev-vdW-DF2's also tested for a magnet, and the other methods have spin only where it found one. Wavenumbers are with the slab held still, so by the reduced mass the stretch of a bond to one of its atoms is too low, by up to about half where that atom is much the lighter. Reactants and products are each at their lowest found, and apart, from runs that aren't among those timed here. Free molecules and solids were relaxed in rev-vdW-DF2 too, in cells and meshes of their own, and each method has one cutoff for them and the slab. Atoms count as bonded within 1.22 times the sum of their covalent radii plus 0.1 Å, and hollows of different stacking aren't told apart.", "search": "The learned potential PET-MAD began 18 scans and 40 guesses with the bonds half made, and refined the lowest, which it also tried at 24 other places. Another learned potential climbed from 32 copies of the lowest tops. DFT tried 4 of the lowest paths, and a lower one may exist. Moves between sites and conformers are taken to be faster than the step. One calculator jumped between all these structures, which is the likely cause of any warning on its trajectory's energy.", "known_errors": ["Against 15 barriers of small molecules on Ru, Rh, Ir and NiAl, derived from measurements (three are those of functionals that match molecular beams, one of them RPBE), the mean absolute error was 0.41 eV (46% of the mean size) in rev-vdW-DF2, 0.50 (55%) in r²SCAN+rVV10, 0.35 (39%) in optB88-vdW and 0.16 (18%) in RPBE. On average rev-vdW-DF2 put the 7 from the gas 0.56 eV (77%) too low, the 5 splittings on the surface 0.29 eV (31%) too low and the 3 recombinations 0.28 eV (22%) too high. In rev-vdW-DF2, 29 differences between them of over 0.2 eV (0.87 on average) were 58% off, and 86% had the right sign. So rev-vdW-DF2 missed our pass mark (0.2 eV and 25%, with differences under 50% off and 85% right in sign). RPBE met it. Trends between faces are barely tested. No measured case had a halogen, a precursor or a large ligand, or was on Mo or a silicide.", "A random 162 steps were searched again on PET-MAD alone, about three times as hard and from another seed. In rev-vdW-DF2 its top was over 0.1 eV lower (about 14% of a typical barrier) in 24, and that much higher in 11. Only 10 of the lower ones were converged saddles that lead to the products, and those were at most 0.5 eV lower.", "As a test of the program alone, VASP made r²SCAN+rVV10 single points on the same structures for 1099 steps of smaller fragments without spin. Its barriers differed from our DFT code's by a mean 0.004 eV (0.6% of their mean size), and by at most 0.03."], "outcome": "The top is a saddle that was converged on DFT's forces, with a negative curvature along its mode. DFT relaxations from its two sides gave the structures before and after it. Those could stop at 0.05 eV/Å, so either may be a shelf and no true minimum.", "top_above_the_reactants_eV": {"rev-vdW-DF2": 1.13, "r²SCAN+rVV10": 1.22, "optB88-vdW": 1.11, "RPBE": 1.03, "range": "0.19 eV, 17% of their mean size (0.11 eV without RPBE)"}, "top_above_the_free_molecule_eV": {"rev-vdW-DF2": -1.03, "r²SCAN+rVV10": -1.2, "optB88-vdW": -1.13, "RPBE": -0.12, "range": "1.08 eV, 124% of their mean size (0.17 eV without RPBE)", "signs": "agree"}, "reaction_energy_eV": {"rev-vdW-DF2": 0.78, "r²SCAN+rVV10": 0.98, "optB88-vdW": 0.71, "RPBE": 0.7, "range": "0.28 eV, 35% of their mean size (0.27 eV without RPBE)", "signs": "agree"}, "rates": {"about": "By transition-state theory, at kT/h over the highest in free energy of the top and the two sides, with no tunnelling, diffusion or count of equivalent paths. Where two fragments meet, a constant is per site, and is to be multiplied by both coverages. The adsorbate's atoms vibrate harmonically on a rigid slab, with imaginary modes and those under 50 cm⁻¹ raised to that, which understates the entropy of what is loosely bound.", "°C": [200, 300, 400], "forward": {"rev-vdW-DF2_zero_point_change_to_the_top_eV": -0.16, "rev-vdW-DF2_prefactor_over_the_top_at_300_°C_per_s": "1.9e+13", "log10_rate_constant_per_s": {"rev-vdW-DF2": [2.8, 4.7, 6.0], "r²SCAN+rVV10": [1.9, 4.0, 5.4], "optB88-vdW": [3.0, 4.9, 6.2], "RPBE": [3.9, 5.6, 6.9], "range": [2.0, 1.6, 1.5], "range_without_RPBE": [1.1, 0.9, 0.8]}}, "backward": {"rev-vdW-DF2_zero_point_change_to_the_top_eV": 0.01, "rev-vdW-DF2_prefactor_over_the_top_at_300_°C_per_s": "4.8e+12", "log10_rate_constant_per_s": {"rev-vdW-DF2": [8.8, 9.5, 10.0], "r²SCAN+rVV10": [10.1, 10.5, 10.9], "optB88-vdW": [8.3, 9.1, 9.6], "RPBE": [9.0, 9.7, 10.1], "range": [1.8, 1.4, 1.3], "range_without_RPBE": [1.8, 1.4, 1.3]}}, "from_the_gas": {"about": "Of an ideal gas that is trapped at every collision, and then either leaves or takes this step, on 15 sites a nm².", "collisions_per_site_and_s_at_10_Pa": [11000.0, 9700.0, 9000.0], "log10_chance_per_collision": {"rev-vdW-DF2": [0.0, 0.0, 0.0], "r²SCAN+rVV10": [0.0, 0.0, 0.0], "optB88-vdW": [0.0, 0.0, 0.0], "RPBE": [-2.9, -3.2, -3.3], "range": [2.9, 3.2, 3.3], "range_without_RPBE": [0.0, 0.0, 0.0]}}}, "in_rev-vdW-DF2": {"apart": {"CH3CHNCH3*": "C to 1 Al; N to 2 Al", "CH3CNCH3*": "C to 2 Al; N to 1 Al", "H*": "H to 1 Al"}, "along_the_path": {"before": {"eV_against_the_top_on_the_structures_mesh": -0.96, "parting_C5–H6_Å": 1.11, "bonded": "C to 1 Al; N to 2 Al"}, "top": {"eV_against_the_top_on_the_structures_mesh": 0.0, "parting_C5–H6_Å": 1.58, "bonded": "C to 1 Al; H to 1 Al; N to 1 Al"}, "after": {"eV_against_the_top_on_the_structures_mesh": -0.25, "parting_C5–H6_Å": 2.73, "bonded": "C to 1 Al; H to 1 Al; N to 1 Al"}}, "at_the_top": {"bonds_to_the_slab_Å": {"C5–Al(s)": [2.04], "H6–Al(s)": [1.7], "N7–Al(s)": [1.92]}, "own_bonds_Å": {"C1–C5": 1.51, "C5–N7": 1.35, "N7–C8": 1.46}, "bader_charge_e": -1.57, "bader_charges_e": {"C1": 0.02, "C5": -0.08, "N7": -1.36, "C8": 0.32}, "work_function_eV": {"clean": 4.06, "with_it": 3.7}, "largest_move_of_a_slab_atom_Å": 0.43, "wavenumbers_cm-1": "511i 81 129 142 199 208 238 258 287 354 422 625 819 901 955 1024 1073 1075 1161 1257 1339 1389 1410 1428 1432 1439 1465 2872 2916 2962 2982 3002 3008", "structure_Å": "C1 0.00 0.00 3.12; H2 0.54 0.65 3.83; H3 0.65 -0.86 2.88; H4 -0.90 -0.39 3.64; C5 -0.45 0.70 1.86; H6 1.01 1.10 1.40; N7 -1.11 1.88 1.94; C8 -0.93 2.72 3.11; H9 -1.52 3.64 2.99; H10 0.14 3.01 3.23; H11 -1.26 2.22 4.04; Al(s) -0.80 -0.39 0.17; Al(s) 1.71 1.92 0.08; Al(s) -1.65 2.67 0.28"}}, "notes": ["No barrier was sought between the gas and its adsorbed state."], "run_times": ["a search for a fragment's poses with the learned potential PET-MAD (99 atoms): 673 s on 16 vCPUs (AMD EPYC).", "a search for a step's saddles with the learned potential PET-MAD (99 atoms): 1,044 s on 16 vCPUs (AMD EPYC).", "rev-vdW-DF2 search for a saddle and its ends in our DFT code, with the learned potential PET-MAD choosing the steps, 2 runs (99 atoms): 812 to 1,333 s each on 16 vCPUs (AMD EPYC).", "rev-vdW-DF2 relaxation of a slab in our DFT code (88 atoms): 45 s on 16 vCPUs (AMD EPYC).", "rev-vdW-DF2 single point on a slab in our DFT code, with a search for lower electronic states, 3 runs (88 to 99 atoms): 29 to 342 s each on 16 vCPUs (AMD EPYC).", "r²SCAN+rVV10 single point on a slab in our DFT code, with a search for lower electronic states, 2 runs (88 to 99 atoms): 112 to 161 s each on 16 vCPUs (AMD EPYC).", "optB88-vdW single point on a slab in our DFT code, with a search for lower electronic states, 2 runs (88 to 99 atoms): 32 to 59 s each on 16 vCPUs (AMD EPYC).", "RPBE single point on a slab in our DFT code, with a search for lower electronic states, 2 runs (88 to 99 atoms): 34 to 56 s each on 16 vCPUs (AMD EPYC).", "searches for saddles and their ends with a learned potential, and not DFT (99 atoms): 18 s on one shared H100.", "rev-vdW-DF2 force constants of an adsorbate by finite differences in our DFT code, 2 runs (99 atoms): 960 to 1,038 s each on 16 vCPUs (AMD EPYC)."]}